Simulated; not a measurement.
{"formula": "BaPr2CoS5", "space_group": "I4/mcm", "property": "Bader charges", "method": {"name": "r²SCAN, with Bader's analysis of the density", "program": "our DFT code", "known_error": "In our tests on ten compounds of lanthanides with 4f in the core, our DFT code's charge on the lanthanide was 0.03 to 0.08 e higher than VASP's, and no other element's differed by more."}, "notes": ["Sites are numbered by element in the order of the structure's list, and are given only where an element's atoms differ by 0.05 e or more.", "A Bader charge is not an oxidation state: in a salt it's usually smaller, and in an alloy it also counts how the atoms share the space.", "Our own script averages the atoms' charges, and gives any maximum of the density on a bond between two like atoms of a non-metal or metalloid to those atoms.", "The remaining notes are on the crystal's structure and ground state.", "Pr is calculated as trivalent, with its 4f electrons held in the core, so their moment and levels are left out. Its PAW file is pslibrary's, regenerated with an added f projector that was set by agreement with VASP.", "r²SCAN can choose the wrong magnetic order, or give one to a crystal that really has none."], "caution": "The crystal's structure or ground state is in some doubt; see the notes after the results.", "structure": {"cell": {"a": 7.923, "c": 13.589}, "sites": [["Ba", "4a", 0, 0, 0.25], ["Pr", "8h", 0.1631, 0.6631, 0], ["Co", "4b", 0, 0.5, 0.25], ["S", "4c", 0, 0, 0], ["S", "16l", 0.1464, 0.6464, 0.3637]], "relaxed_in": "r²SCAN", "starting_structure": "a measured one from the Crystallography Open Database"}, "values": {"mean_charges_e": {"Ba": 1.54, "Pr": 1.95, "Co": 0.89, "S": -1.26}, "charges_of_unlike_sites_e": {"S1": -1.32, "S2": -1.25}, "mean_basin_volumes_Å3": {"Ba": 26.3, "Pr": 19.1, "Co": 12.4, "S": 27.3}}, "ground_state": {"method": "r²SCAN", "program": "our DFT code", "energy_above_hull_meV_per_atom": 0, "magnetic_order_without_4f_moments": "antiferromagnetic"}, "notes_on_the_results": {"notes": ["The remaining notes are on the crystal's structure and ground state.", "Without a U, the gap in r²SCAN of a compound with moments on an open d shell can be several times too narrow."]}, "run_times": {"this_property": ["Our DFT code, r²SCAN single point with Bader charges (18 atoms, 5×5×5 k-mesh, spin-polarised): 27 s on 16 vCPUs (Intel Xeon)."]}}